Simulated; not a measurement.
{"formula": "SrGaAl", "space_group": "P-6m2", "property": "surface energy and work function", "of": {"face": "(1 0 -1 0)", "terminations": ["half a plane of Sr, with Ga at 1.26 Å beneath it as cut", "half a plane of Sr, with Al at 1.26 Å beneath it as cut"]}, "method": {"name": "r²SCAN on a slab", "program": "dft", "known_error": "In our r²SCAN tests, work functions were 0.2 eV too low on average and up to 0.7 (37 faces of 16 crystals), and five elements' mean surface energies within 21% of measurement; compounds' are untested."}, "notes": ["The surface stress is rough: in our test on one face of a metal, it went from 0.8 to 1.9 N/m with the mesh and the thickness.", "The cut leaves half of one plane on each side, and a face that ends in a whole plane can have very different values.", "The cut breaks 14.2 Sr–Al (3.50 Å), 14.2 Sr–Ga (3.50 Å) and 4.7 Ga–Al (2.53 Å) bonds per nm², for the two new faces together.", "The slab's two sides differ, so its energy and stress are their means, and any pair of numbers is in the order of the terminations.", "The slab is bare and stoichiometric. A learned potential (PET-OMat) chose its cut and starting positions, from which r²SCAN relaxed it, with its middle held. A reconstruction may have been missed, and no other thickness was tried."], "values": {"mean_surface_energy_J_per_m2": 1.14, "work_function_eV": [2.64, 2.68], "mean_tensile_surface_stress_averaged_over_directions_N_per_m": -0.2, "outer_atoms_move_out_from_slab_middle_A": [{"Sr": -0.01}, {"Sr": -0.2}]}, "structure": {"cell": {"a": 4.379, "c": 4.838}, "sites": [["Sr", "1a", 0, 0, 0], ["Ga", "1d", "1/3", "2/3", 0.5], ["Al", "1f", "2/3", "1/3", 0.5]], "relaxed_in": "r²SCAN", "starting_structure": "a calculated one from the Materials Project", "slab": {"atoms": 24, "thickness_A": 15.2, "surface_cell": {"a": 4.38, "b": 9.68, "gamma": 90.0}}}, "ground_state": {"method": "r²SCAN", "program": "dft", "energy_above_hull_meV_per_atom": 0, "magnetic_order": "none"}, "notes_on_the_results": {"notes": ["Another cut of this face gives 1.13 J/m², as the mean of its two sides."]}, "run_times": {"this_property": ["The learned potential PET-OMat, first guess at the structure, which DFT may not use (3 atoms): 9 s on 4 vCPUs (AMD EPYC).", "The learned potential PET-OMat, screening and relaxations of candidate slabs, 3 runs (at most 112 atoms): from 31 s (1 face) to 2.2 min (12 faces) on 16 vCPUs (AMD EPYC), summing to 3.3 min.", "r²SCAN relaxation in a fixed cell, 5 runs (cell with vacuum): from 12 s (9 atoms, 81 k-points, 5 steps) to 1.8 min (24 atoms, 36 k-points, 8 steps) on 16 vCPUs (Intel Xeon), summing to 4.1 min.", "r²SCAN single point, 5 runs: from 9 s (3 atoms, 2,366 k-points) to 77 s (3 atoms, 3,718 k-points) on 4 vCPUs (AMD EPYC), summing to 3.5 min.", "r²SCAN single point, 5 runs: from 8 s (6 atoms, 1,456 k-points) to 74 s (24 atoms, 78 k-points, cell with vacuum) on 16 vCPUs, summing to 3.7 min.", "Together these used 3.2 vCPU-hours.", "These runs were for 5 cuts of its faces together."]}}